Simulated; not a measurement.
{"formula": "Rh2AuSn4", "space_group": "R-3m", "property": "orbital make-up of the electronic states", "method": {"name": "r²SCAN, with Löwdin's projections of the states", "program": "our DFT code", "known_error": "In our tests on 61 crystals, our DFT code and VASP agreed within 0.05 eV on a centre and 1 point on a share nine times in ten, but another choice of orbitals often changes a share by 10 to 60% of itself, and typically moves a centre by 0.1 eV, or by 0.3 for an early metal's d and 0.7 for a metal's p."}, "notes": ["Our DFT code projects the states on free atoms' orbitals, made orthogonal by Löwdin's method, and our own script averages over energy, so counts and shares are approximate.", "A shell's centre is the mean energy of the middle 80% of its filled states, over all its element's atoms, and its marks are the means around their 10% and 90% points. Its count includes its share of the bonds, so a formally empty shell has one too.", "Energies are from the Fermi level, and states are counted down to −12 eV, or −17 for Sn 5s and Sn 5p. A shell may have gaps between its marks, so its centre is a mean and needn't be a level. Weight in a distant band can pull a mark far out, and the centre too.", "Densities of states are of both spins, and are converged to about 5%, except beside narrow peaks and in dips. Those at the Fermi level are averaged over about 0.1 eV, so beside a steep edge they take in its tail.", "The rest of the states lies in shells that aren't named, such as most elements' outer s, or in no orbital, as between the atoms. Most metals' empty p shells aren't projected on, so their neighbours' counts and shares take in part of that weight.", "These states are calculated without spin–orbit coupling, which would split Au 5d and Sn 5p."], "values": {"filled_shells": {"Rh 4d": {"electrons_per_atom": 8.5, "centre_eV": -2.58, "lower_mark_eV": -4.8, "upper_mark_eV": -1.1}, "Au 5d": {"electrons_per_atom": 9.6, "centre_eV": -5.02, "lower_mark_eV": -6.0, "upper_mark_eV": -3.3}, "Sn 5s": {"electrons_per_atom": 1.4, "centre_eV": -7.59, "lower_mark_eV": -9.9, "upper_mark_eV": -2.5}, "Sn 5p": {"electrons_per_atom": 2.5, "centre_eV": -3.49, "lower_mark_eV": -7.5, "upper_mark_eV": -0.7}}, "states_at_the_fermi_level_per_eV_per_atom": 0.38, "mean_states_per_eV_per_atom_in_ranges_from_the_fermi_level": {"−1.5 to 0 eV": 0.54, "−0.3 to 0 eV": 0.38, "0 to 0.3 eV": 0.37, "0 to 1.5 eV": 0.34}, "shares_at_the_fermi_level_percent": {"Sn 5p": 48, "Rh 4d": 31, "Sn 5s": 11, "Au 5d": 3, "the rest": 7}, "states_at_the_fermi_level_per_eV_per_atom_of_its_element": {"Rh 4d": 0.4, "Au 5d": 0.091, "Sn 5s": 0.073, "Sn 5p": 0.32}}, "structure": {"cell": {"a": 4.251, "c": 28.135}, "sites": [["Rh", "6c", 0, 0, 0.0982], ["Au", "3a", 0, 0, 0], ["Sn", "6c", 0, 0, 0.1981], ["Sn", "6c", 0, 0, 0.3873]], "relaxed_in": "r²SCAN", "starting_structure": "a calculated one from the Alexandria database"}, "ground_state": {"method": "r²SCAN", "program": "our DFT code", "energy_above_hull_meV_per_atom": 8, "magnetic_order": "none"}, "notes_on_the_results": {"notes": ["Within 1.5 eV of the Fermi level the density of states, per eV and atom and averaged over about 0.1 eV, is highest (0.75) at the lower end of that range. Within 1.5 eV of the Fermi level it is lowest (0.31) at +0.85 eV."]}, "run_times": {"this_property": ["Our DFT code, r²SCAN single point with density of states (7 atoms, 10×10×10 k-mesh, 18×18×18 k-mesh for the density of states): 29 s on 16 vCPUs (AMD EPYC)."]}}